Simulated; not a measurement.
{"formula": "K2HgGeCl6", "space_group": "R3", "property": "band gap", "method": {"name": "HSE06, without phonons or spin–orbit coupling, but for the values that name the coupling", "program": "dft", "known_error": "In our tests on 31 oxides and halides of Zn, Cd, Ga, In, Ge, Sn or Sb, HSE06's gap was nearly always narrower than the measured one, by 0.55 eV on average."}, "notes": ["HSE06's band edges were sought on its k-mesh, at points where the ground state's bands lie at or near their edges, and where its own levels pointed to a narrower gap. So a place that symmetry doesn't fix is usually taken from those bands, and is only rough.", "The change that spin–orbit coupling makes to the gap is from HSE06 made self-consistent with it.", "Coordinates of k are in the reciprocal axes of the conventional cell."], "values": {"band_gap_eV": 1.81, "gap_type": "indirect", "valence_top_at": "zone-boundary point k = (0, 0.5, 1)", "conduction_bottom_at": "zone-boundary point k = (0.5, 0, 0.5)", "least_direct_gap_eV": 2.61, "least_direct_gap_at": "near k = (0.36, 0.16, 0.99)", "band_gap_with_spin_orbit_eV": 1.79, "least_direct_gap_with_spin_orbit_eV": 2.6}, "structure": {"cell": {"a": 7.357, "c": 17.436}, "sites": [["K", "3a", 0, 0, 0], ["K", "3a", 0, 0, 0.5003], ["Hg", "3a", 0, 0, 0.2404], ["Ge", "3a", 0, 0, 0.7401], ["Cl", "9b", 0.0008, 0.5775, 0.4866], ["Cl", "9b", 0.092, 0.3403, 0.3206]], "relaxed_in": "r²SCAN+rVV10", "starting_structure": "a calculated one from the Alexandria database"}, "ground_state": {"method": "r²SCAN+rVV10", "program": "dft", "energy_above_hull_meV_per_atom": 66, "band_gap_eV": 1.24, "band_gap_with_spin_orbit_eV": 1.23, "magnetic_order": "none"}, "run_times": {"this_property": ["HSE06 single point with band energies, 2 runs (10 atoms): 18 s (16 k-points, bands at 2 k-points) and 26 s (4×4×4 k-mesh, bands at 1 k-point) on 16 vCPUs (Intel Xeon).", "HSE06+SOC single point with band energies (10 atoms, 16 k-points, bands at 2 k-points): 2.1 min on 16 vCPUs (Intel Xeon).", "Together these used 46 vCPU-minutes."]}}